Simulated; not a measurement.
{"formula": "V2O5", "space_group": "Pbam", "property": "dielectric response", "method": {"name": "r²SCAN perturbation theory, at 0 K", "program": "dft", "known_error": "In our tests against measurements, in r²SCAN, electronic permittivities over 5, in transition metals' compounds, were typically 16% too high (12 crystals), and static ones over 40 were from 6 to 130% too high, the largest worst (8, mostly measured at room temperature)."}, "notes": ["The indices and the reflectance, at normal incidence, hold well below the gap and above the vibrations, and the polarisability is by Clausius and Mossotti's relation. A single permittivity is a mean over directions, and the single index and the reflectance follow from the mean electronic permittivity. The principal indices are listed lowest first, and the birefringence is their spread.", "Tensors have x along a and y in the plane of a and b, and a Born tensor is that of the atom at its site's listed position, with a row for each direction of the field. An element's sites are numbered in the structure's order.", "The listed frequencies are harmonic, at Γ and transverse, with each degenerate set given once. Stability away from Γ wasn't calculated.", "The remaining notes are on the crystal's structure and ground state.", "The gap in r²SCAN is typically 20 to 30% too narrow, by our tests."], "caution": "The crystal's structure or ground state is in some doubt; see the notes after the results.", "structure": {"cell": {"a": 4.875, "b": 12.166, "c": 3.222}, "sites": [["V", "4g", 0.1268, 0.1363, 0], ["O", "2a", 0, 0, 0], ["O", "4g", -0.1519, 0.2079, 0], ["O", "4h", 0.2152, 0.6283, 0.5]], "relaxed_in": "r²SCAN", "starting_structure": "a calculated one from the Materials Project"}, "values": {"static_permittivity": 46.0, "electronic_permittivity": 5.41, "ionic_permittivity": 40.6, "refractive_index": 2.33, "principal_refractive_indices": [1.876, 2.456, 2.583], "birefringence": 0.707, "reflectance_below_the_gap": 0.159, "electronic_polarisability_Å3_per_formula_unit": 13.6, "static_permittivity_tensor": [[8.03, 0, 0], [0, 106, 0], [0, 0, 23.9]], "electronic_permittivity_tensor": [[3.52, 0, 0], [0, 6.03, 0], [0, 0, 6.67]], "born_charges_e": [{"site": "V", "mean": 6.09, "tensor": [[3.35, 0.82, 0], [0.75, 7.23, 0], [0, 0, 7.7]]}, {"site": "O1", "mean": -2.91, "tensor": [[-0.63, -0.72, 0], [-2.25, -6.87, 0], [0, 0, -1.22]]}, {"site": "O2", "mean": -1.83, "tensor": [[-2.08, 1.24, 0], [2.01, -2.7, 0], [0, 0, -0.71]]}, {"site": "O3", "mean": -2.81, "tensor": [[-0.96, 0.32, 0], [0.45, -1.1, 0], [0, 0, -6.38]]}], "infrared_active_frequencies_cm-1": [74, 75, 145, 222, 264, 272, 330, 355, 368, 417, 518, 540, 542, 741, 949, 1001, 1039], "permittivity_that_each_adds": [0.03, 27.7, 1.1, 0.15, 0.47, 3.98, 1.53, 0.08, 0.02, 0.01, 0.39, 0.09, 3.74, 1.12, 0.18, 0.01, 0.01], "other_optical_frequencies_cm-1": [45, 87, 127, 156, 166, 177, 215, 259, 270, 312, 320, 332, 377, 409, 482, 541, 555, 556, 557, 572, 972, 1049], "highest_polar_longitudinal_frequency_cm-1": 1051}, "measured": ["Measured on V2O5 (Pmmn): electronic permittivity 4.", "Measured on V2O5 (Pmmn): highest zone-centre phonon 992 cm⁻¹ (Raman spectroscopy).", "Measured on V2O5 (layered V2O5 (PDF 41-1426), Pmmn): highest zone-centre phonon 996 cm⁻¹ (powder, operando Raman spectroscopy).", "Measured on V2O5 (Pmmn): refractive index 2.42.", "Measured on V2O5 (Pmmn): static permittivity 13.84.", "Measured on V2O5 (Pmmn): static permittivity 13.8."], "ground_state": {"method": "r²SCAN", "program": "dft", "energy_above_hull_meV_per_atom": 62, "magnetic_order": "none"}, "notes_on_the_results": {"notes": ["Of the 40.6 that the ions add to the mean permittivity, 27.7 comes from the vibration at 75 cm⁻¹ (kinetic energy 54% V and 46% O), 3.98 from that at 272 cm⁻¹ (70% O and 30% V) and 3.74 from that at 542 cm⁻¹ (85% O and 15% V). The polar vibrations' mean frequency, weighted by what each adds and taken over inverse squares, is 89 cm⁻¹.", "The lowest optical vibration's kinetic energy is 53% O and 47% V, and the highest one's 76% O and 24% V.", "The structure's symmetry forbids piezoelectricity.", "The remaining notes are on the crystal's structure and ground state.", "The crystal's relaxation moved far from the starting structure.", "The crystal lies 62 meV per atom above another structure of this formula, one from our own calculations in space group P4/n.", "Another structure of this formula, a measured one (COD 2020756) in space group Pmmn, lies 50 meV per atom below the crystal."]}, "run_times": {"this_property": ["r²SCAN DFPT Γ-point phonons, permittivity and Born charges with their ground state (14 atoms, 84 k-points, further k-points of its own for the field's response): 18 s on 16 vCPUs (AMD EPYC).", "r²SCAN DFPT Γ-point phonons with their ground state (14 atoms, 308 k-points): 2.0 min on 16 vCPUs (Intel Xeon).", "Together these used 37 vCPU-minutes."]}}